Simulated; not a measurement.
{"film": "amorphous Ga–Zn oxide (Ga:Zn = 2:1)", "defect": "an oxygen vacancy", "method": "Plane-wave PAW DFT in VASP 6.6.1, with the potentials In_d, Ga_d_GW, Zn, O and H, at 450 eV, in a periodic amorphous cell of about 72 metal atoms, made self-consistent at the one k-point (¼, ¼, ¼). Each run begins with a rough one in PBEsol, which in a charged cell gives a BRMIX warning, as it starts from neutral atoms. Every run is a single point at a structure that r²SCAN relaxed in our DFT code, in a cell that a learned potential had quenched. A defect's structure is a minimum from a search about one site. It needn't be the lowest there, nor its charge the stable one. The cell has one defect for about 100 O, and a uniform background cancels any charge. Its O are matched to the perfect film's by the least movement, which also names any vacant site, and a distance from the defect is from the nearest of that site and its H. r²SCAN and LAK are meta-GGAs, and HSE06 is a screened hybrid. A hyperfine coupling, as ESR or ENDOR sees it, is between the cell's one unpaired electron and a nucleus, with the atoms at rest, scalar relativity and no spin–orbit coupling. It has an isotropic (Fermi contact) part and a dipolar one, and its principal values include both. The core's polarisation is included for O, and left out for the metals. The nuclear g-factors are 5.586 for ¹H, −0.758 for ¹⁷O, 1.231 for ¹¹⁵In, 1.344 for ⁶⁹Ga and 0.350 for ⁶⁷Zn, from PySCF's table. An atom's spin is that within its own sphere, so the atoms' spins add up to less than one, and H's small sphere holds only about 37% of a neutral H atom's. The spread is the share of the atoms over which the spin lies, by the participation ratio of their spins' sizes. The pattern's standard deviation is that in field of all the ESR lines together, resolved splittings included, from the couplings of all the cell's In, Ga and H, taken as those isotopes, over all directions, at a g of 2 and in a much greater field. It isn't one line's width, and where one nucleus gives most of it, ESR may see separate lines. In, Ga and Zn count as bonded to O within 2.65, 2.35 and 2.5 Å, and to H within 2.45, 2.2 and 2.25, and H to O within 1.3.", "film's_making": "The film is modelled by 8 cubic, periodic and stoichiometric cells of 168 atoms, with no surface and no hydrogen of their own. A learned potential cooled each from a melt, at 10 K/ps from 1,900 to 700 K, at no pressure. r²SCAN relaxed the cells to zero pressure, though a cube keeps a shear stress of about 1 GPa, and aged them: it put a vacancy (neutral, and +2) or a proton at each O, or a hydride beside each metal atom, relaxed, undid that and relaxed again, and kept any form that was over 0.04 eV lower with no O–O or metal–metal bond. A wider search can still find lower ones. A sputtered or ALD film isn't made so, and its structure may differ.", "known_errors": "Such a form is almost never the stable one, and many sites have none. Of about 2,100, 99% lay over the mean of the two neighbouring charges in HSE06, and a neutral H atom by 1.7 to 3.2 eV. In eight small radicals in r²SCAN, each element's largest principal values were on average within 3% of those of PySCF with all electrons. In another, whose spin lies in a p orbital of O, r²SCAN's isotropic part there was 50% too large, and HSE06's 4%. At a Zn with spin in its d shell, the core's term that is left out can exceed the isotropic coupling. In six defects' cells in r²SCAN, four k-points moved the largest isotropic coupling by at most 3%, though in three the gap closed, so a larger cell, which wasn't tried, might not hold the electron so. LAK's and HSE06's values are at r²SCAN's structure, and would differ at their own. No second code has repeated a film.", "lab_check": "Against the largest principal values at ten nuclei, of interstitial Zn in ZnSe, H in CaF₂, muonium in MgO and the radicals ZnH, GaO and InO, HSE06's median miss was 5%, with eight within 30%, which passes our bars of 15% and three quarters. r²SCAN's was 5%, and LAK's 6%. But the only Ga and In among them, in GaO and InO, were 46 and 68% too small in HSE06, 30 and 44% in r²SCAN, and 10 and 12% in LAK. We found no measured coupling of a vacancy, or in a film.", "series": "Hyperfine couplings: oxygen vacancies in amorphous Ga–Zn oxide (Ga:Zn = 2:1)", "cell": {"name": "cell 1, site 127", "atoms_with_no_defect": "Ga48 Zn24 O96", "side_Å": 12.83, "film's_density_g/cm³": 5.08}, "charge": "+1", "metals_about_the_vacant_site_in_the_perfect_film": "Ga2Zn", "atoms_within_4_Å_of_the_defect_or_described_below,_by_their_numbers_in_this_cell,_xyz_in_Å": "the vacant site: 0.00 0.00 0.00; Ga 7: 1.11 1.34 0.05; Ga 28: -1.25 -0.12 1.23; Zn 66: 0.79 -1.48 -1.18; O 125: 1.90 0.07 -0.98; O 88: -0.86 -1.96 0.83; O 73: -1.53 1.86 1.02; O 150: -1.37 -1.81 -1.72; O 81: 0.31 2.69 -1.03; Zn 63: -1.20 1.81 -2.22; O 161: -0.85 0.18 2.99; O 80: 1.44 -1.56 2.28; O 163: -3.07 -0.26 0.70; O 157: -2.67 0.90 -1.50; Ga 8: -2.97 -0.91 -1.12; O 137: 1.77 -2.85 -0.28; O 130: 2.20 2.32 1.21; Ga 38: 0.19 -2.96 2.03; Ga 14: 2.73 -2.22 1.14; Ga 29: -1.77 -3.25 -0.34; Ga 43: -3.33 1.75 0.18; O 110: 0.94 -1.95 -3.09; Zn 56: -0.73 3.68 0.42; Ga 33: -0.84 2.06 3.07; O 108: 0.22 1.75 -3.48; Zn 59: 3.84 -0.15 -0.80; Ga 15: 4.00 2.54 0.90", "electrons": "one more than O²⁻, OH⁻, H⁻ and H₂ need", "spin's_spread": {"r²SCAN": 0.043, "LAK": 0.043, "HSE06": 0.04}, "atom_with_the_most_spin_in_its_sphere": {"r²SCAN": "Ga 7", "LAK": "Ga 7", "HSE06": "Ga 7"}, "nuclei,_which_are_any_H_and_the_atoms_with_the_most_spin_or_contact_density": [{"nucleus": "⁶⁹Ga of atom 7", "neighbours": "O at 1.81, 1.87 and 1.91 Å; nearest metal Zn at 3.00 Å", "from_the_defect_Å": 1.74, "in_the_perfect_film": "O at 1.82, 1.86, 1.88 and 1.89 Å; nearest metal Zn at 2.79 Å", "moved_from_there_Å": 0.33, "spin_in_s,_p_and_d": {"r²SCAN": "0.085 0.085 0.010", "LAK": "0.086 0.085 0.009", "HSE06": "0.086 0.088 0.012"}, "isotropic_coupling_MHz": {"r²SCAN": 1647, "LAK": 1685, "HSE06": 1654}, "principal_values_MHz": {"r²SCAN": [1589, 1591, 1760], "LAK": [1623, 1624, 1809], "HSE06": [1594, 1595, 1772]}}, {"nucleus": "¹⁷O of atom 73", "neighbours_(and_how_many_O_each_metal_has)": "Ga at 1.99 Å (6 O), Ga at 2.01 Å (4 O), Zn at 2.08 Å (4 O), Ga at 2.17 Å (5 O)", "from_the_defect_Å": 2.62, "in_the_perfect_film": "Ga at 1.89 Å (4 O), Ga at 1.90 Å (5 O), Zn at 2.03 Å (4 O)", "moved_from_there_Å": 0.27, "spin_in_s,_p_and_d": {"r²SCAN": "0.010 0.092 0.000", "LAK": "0.010 0.095 0.000", "HSE06": "0.010 0.090 0.000"}, "isotropic_coupling_MHz": {"r²SCAN": -85, "LAK": -89, "HSE06": -86}, "principal_values_MHz": {"r²SCAN": [-66, -67, -121], "LAK": [-71, -71, -124], "HSE06": [-67, -68, -123]}}, {"nucleus": "¹⁷O of atom 125", "neighbours_(and_how_many_O_each_metal_has)": "Ga at 1.81 Å (3 O), Zn at 1.92 Å (4 O), Zn at 1.95 Å (4 O)", "from_the_defect_Å": 2.14, "in_the_perfect_film": "Ga at 1.82 Å (4 O), Zn at 1.88 Å (4 O), Zn at 1.97 Å (4 O)", "moved_from_there_Å": 0.48, "spin_in_s,_p_and_d": {"r²SCAN": "0.007 0.080 0.000", "LAK": "0.008 0.084 0.000", "HSE06": "0.008 0.078 0.000"}, "isotropic_coupling_MHz": {"r²SCAN": -65.6, "LAK": -68.0, "HSE06": -63.8}, "principal_values_MHz": {"r²SCAN": [-49.3, -49.8, -97.8], "LAK": [-52.4, -52.7, -99.1], "HSE06": [-47.3, -48.1, -96.1]}}, {"nucleus": "⁶⁹Ga of atom 28", "neighbours": "O at 1.83, 1.90, 1.93 and 2.01 Å; nearest metal Ga at 2.88 Å", "from_the_defect_Å": 1.76, "in_the_perfect_film": "O at 1.81, 1.83, 1.85 and 1.89 Å; nearest metal Ga at 2.84 Å", "moved_from_there_Å": 0.31, "spin_in_s,_p_and_d": {"r²SCAN": "0.025 0.033 0.011", "LAK": "0.023 0.031 0.011", "HSE06": "0.026 0.035 0.012"}, "isotropic_coupling_MHz": {"r²SCAN": 486, "LAK": 457, "HSE06": 490}, "principal_values_MHz": {"r²SCAN": [458, 461, 538], "LAK": [427, 429, 514], "HSE06": [462, 464, 545]}}, {"nucleus": "⁶⁷Zn of atom 59", "neighbours": "O at 1.95, 1.98, 1.98 and 1.98 Å; nearest metal Zn at 2.96 Å", "from_the_defect_Å": 3.92, "in_the_perfect_film": "O at 1.88, 1.96, 1.98 and 2.02 Å; nearest metal Zn at 2.84 Å", "moved_from_there_Å": 0.21, "spin_in_s,_p_and_d": {"r²SCAN": "0.005 0.004 0.002", "LAK": "0.004 0.004 0.002", "HSE06": "0.004 0.003 0.001"}, "isotropic_coupling_MHz": {"r²SCAN": 20.8, "LAK": 18.7, "HSE06": 18.0}, "principal_values_MHz": {"r²SCAN": [19.8, 20.1, 22.6], "LAK": [17.7, 17.9, 20.6], "HSE06": [17.1, 17.3, 19.6]}}, {"nucleus": "⁶⁹Ga of atom 15", "neighbours": "O at 1.84, 1.84, 1.84 and 1.92 Å; nearest metal Ga at 3.03 Å", "from_the_defect_Å": 4.82, "in_the_perfect_film": "O at 1.83, 1.84, 1.84 and 1.90 Å; nearest metal Zn at 3.02 Å", "moved_from_there_Å": 0.05, "spin_in_s,_p_and_d": {"r²SCAN": "0.005 0.002 0.001", "LAK": "0.004 0.002 0.001", "HSE06": "0.004 0.002 0.001"}, "isotropic_coupling_MHz": {"r²SCAN": 91.2, "LAK": 82.2, "HSE06": 77.7}, "principal_values_MHz": {"r²SCAN": [89.3, 89.6, 94.8], "LAK": [80.1, 80.4, 86.2], "HSE06": [75.7, 76.0, 81.2]}}], "ESR_pattern's_standard_deviation_mT": {"whole": {"r²SCAN": 68.8, "LAK": 70.0, "HSE06": 69.1}, "without_the_nucleus_that_adds_most": {"r²SCAN": 20.0, "LAK": 18.7, "HSE06": 20.0}}, "run_times": ["r²SCAN single point with spin, and hyperfine couplings, in VASP (167 atoms): 1,561 s on 16 vCPUs (AMD EPYC).", "LAK single point with spin, and hyperfine couplings, in VASP (167 atoms): 1,353 s on 16 vCPUs (Intel Xeon).", "HSE06 single point with spin, and hyperfine couplings, in VASP (167 atoms): 3,559 s on 32 vCPUs (AMD EPYC)."]}